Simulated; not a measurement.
{"material": "amorphous SiO₂/largely crystalline HfO₂ with an oxide layer of 50% Sm and 50% Ti", "family": "dipole layers between amorphous silica and largely crystalline hafnia", "design": {"dopant": "Ti", "codopant": "Sm", "share": 50}, "added_cations_1e14_per_cm2": {"Sm": 3.63, "Ti": 3.63}, "method": "Learned potentials made this structure. NEP89 quenched the two films, and PET-MAD relaxed them, and then, with every mass set to 25 u, melted the middle of the stack at 5000 K, held it at 3200 K for 4.5 ps, cooled it to 1400 K in 9 ps and then to 100 K, and relaxed it. r²SCAN in our DFT code at 500 eV (PAW, Γ point, dipole correction) then relaxed it for up to 12 steps, towards 0.12 eV/Å. Atoms tagged 0 stayed where the potentials put them, and those tagged 2 moved as one body. The undoped stacks' and crystalline oxides' values were calculated beforehand in our DFT code, with the same PAW files. A threshold shift is the vacuum step of a blank, which is the same stack with a layer of HfO₂, less this stack's. The learned potential is poor for open 4f shells, so it melted Y in place of Sm, and only the DFT relaxation tells the two apart. There Sm is trivalent, with its 4f electrons held in the core, so their levels are left out of the gap.", "check_against_measurements": "This method missed its check: for six elements, differences between mean shifts were 0.32 V off, where 0.25 was allowed and predicting no change gives 0.44. That supports a large change's direction, and not its size. The other quantities are unchecked. No measured shift was compared for Sm. Measured with Ti alone, in other stacks: about +0.25 V for 1 nm of its oxide (Maeng et al., Applied Physics Letters 96, 082905, 2010).", "limits": "There is no silicon channel, gate metal or fixed charge, and the layer was put at the interface by hand. The potentials have no explicit long-range electrostatics. PET-MAD's energies favour large dipoles more than r²SCAN's do, so it probably exaggerates differences between layers. The slab's free faces can set its gap. The melt's height is fixed by an assumed volume for each oxide, which the added thickness mostly repeats.", "note": "This is one small glass. Its step scatters from glass to glass by 0.6 to 1.2 V, depending on the layer, so only the mean of many is a prediction. A state's shares are as our DFT code divides it among the atoms, and another division would give other shares.", "caution": "Some of these results are doubtful; see the notes after them.", "zero_of_the_shifts": "The blank only adds HfO₂ to HfO₂, which should shift nothing, yet its vacuum step lies 0.26 ± 0.05 V from that of the stack with no layer, for an unknown cause. So the zero of these shifts is unsure by about that much, and those from the blank were mostly more negative than the measured ones. This layer's mean shift is negative from the blank and positive from the stack with no layer, so the calculation doesn't show which way it moves a threshold.", "threshold_shift_of_all_cells_V": {"mean": -0.202, "standard_error": 0.065, "cells": 126, "mean_from_the_stack_with_no_layer": 0.062}, "r2SCAN": {"vacuum_step_hafnia_less_silica_eV": -2.121, "slab_gap_eV": 3.019, "highest_filled_state_shares": {"Si": 0.03, "O": 0.95, "Hf": 0.0, "Sm": 0.01, "Ti": 0.0}, "lowest_empty_state_shares": {"Si": 0.0, "O": 0.19, "Hf": 0.03, "Sm": 0.0, "Ti": 0.77}, "threshold_shift_V": 0.427, "largest_force_left_eV_per_angstrom": 0.107, "dopants": {"Sm": {"effective_coordination_number": 5.68, "oxygen_bond_angstrom": 2.339, "share_of_its_oxygens_on_Si": 0.41, "share_of_its_oxygens_on_Hf": 0.55}, "Ti": {"effective_coordination_number": 4.93, "oxygen_bond_angstrom": 1.915, "share_of_its_oxygens_on_Si": 0.32, "share_of_its_oxygens_on_Hf": 0.58}}, "Si_O_Si_bridges": 42, "oxygens_on_one_Si": 12, "O_O_bonds": 0}, "structure_from_the_learned_potentials": {"cell_angstrom": [10.5, 10.5, 28.0], "elements": "Si O O O O O Si O O O O O Si Si O Si O O O Si O O O Si O Si Si Si O O Si Si O Si Si Si O O O Si Si O Si O O Si O O O O O Si O Si O O O O Si O Si O Si O O O O O O O O O O O O O O O Hf Hf O O O O O Hf Hf Hf Hf O O O O O O O Hf O Hf Hf O Hf O Hf Hf O O O O O Hf O O O O O O Hf O O O Hf O O Hf Hf O Hf O O Hf O Hf Hf O Hf O O O O O O Hf Hf O O Sm Sm Ti O Ti O O Ti O O O Ti O O O Sm O Sm O O", "tags": "1101111100111111100001001000011101100010000010000010101010100010111001111112221212212121112122112122222122211121121221121211111222122122111222111111111111111111111111", "positions_angstrom": [[10.442, 2.946, 11.066], [2.934, 5.4, 15.471], [5.498, 1.942, 7.591], [7.349, 8.974, 11.678], [5.281, 0.559, 17.032], [3.298, 8.714, 9.455], [2.701, 7.156, 9.153], [0.714, 7.268, 14.679], [8.62, 5.064, 6.491], [3.021, 6.167, 7.797], [6.073, 2.426, 12.255], [7.352, 4.423, 13.483], [3.589, 10.13, 10.256], [7.87, 8.758, 13.19], [5.412, 7.269, 11.354], [8.656, 5.205, 10.442], [5.034, 4.83, 11.968], [2.45, 4.68, 5.588], [6.457, 4.384, 7.82], [3.416, 8.642, 6.052], [3.221, 0.674, 7.231], [8.316, 5.862, 8.997], [1.993, 8.897, 6.848], [6.089, 3.212, 6.769], [7.193, 7.482, 13.946], [8.752, 9.887, 7.113], [2.376, 6.126, 6.283], [6.188, 8.374, 7.603], [5.011, 3.895, 5.765], [3.897, 1.107, 9.562], [4.232, 6.222, 11.692], [2.166, 1.513, 12.047], [9.232, 0.253, 5.814], [6.474, 4.02, 12.129], [10.229, 8.577, 14.738], [0.744, 7.982, 7.375], [3.233, 3.182, 7.584], [9.786, 8.64, 7.286], [1.121, 7.52, 8.907], [7.53, 5.58, 7.607], [8.826, 3.444, 6.392], [0.48, 1.343, 7.431], [0.002, 1.269, 5.872], [3.533, 9.895, 5.022], [3.201, 6.244, 10.398], [3.462, 3.5, 5.984], [7.404, 2.807, 5.921], [4.726, 8.61, 6.985], [8.807, 0.345, 8.433], [3.287, 2.171, 5.078], [8.871, 6.233, 11.63], [3.953, 1.818, 8.133], [1.578, 2.805, 11.285], [2.821, 0.724, 5.625], [3.321, 6.682, 12.968], [9.991, 2.781, 5.465], [4.947, 9.844, 11.092], [9.069, 2.975, 7.934], [6.018, 8.653, 10.812], [6.768, 6.92, 7.185], [9.789, 1.638, 8.492], [0.836, 6.633, 6.444], [5.039, 2.03, 13.449], [7.237, 9.408, 6.939], [2.373, 0.094, 11.232], [10.224, 1.731, 10.006], [10.047, 4.328, 10.334], [3.229, 7.18, 5.371], [1.272, 0.677, 5.111], [7.386, 4.221, 10.816], [5.221, 0.616, 14.269], [6.261, 8.555, 9.212], [10.453, 2.164, 15.848], [8.014, 5.497, 19.364], [8.036, 1.928, 19.283], [9.762, 5.515, 22.929], [1.705, 5.521, 22.968], [7.273, 3.773, 21.16], [9.137, 1.845, 17.363], [0.557, 0.266, 22.549], [10.253, 10.344, 17.891], [9.799, 3.765, 20.972], [1.706, 9.015, 22.968], [2.817, 5.531, 19.361], [4.507, 5.527, 22.91], [1.411, 0.413, 18.931], [3.137, 9.02, 21.434], [6.615, 3.707, 18.944], [1.447, 3.73, 15.613], [7.736, 1.969, 15.476], [4.508, 2.026, 22.912], [2.709, 7.124, 17.39], [9.799, 7.267, 20.972], [4.548, 7.272, 20.951], [5.702, 5.696, 15.633], [2.763, 3.858, 17.528], [8.39, 5.523, 21.456], [0.251, 5.531, 19.276], [8.39, 2.023, 21.456], [0.557, 7.268, 22.55], [7.275, 7.275, 21.16], [5.798, 0.275, 22.544], [4.507, 9.024, 22.908], [9.234, 5.674, 17.727], [0.559, 3.767, 22.551], [2.019, 0.267, 21.15], [4.547, 3.77, 20.955], [3.219, 8.624, 15.136], [8.328, 5.645, 15.708], [7.744, 7.267, 17.542], [5.8, 3.774, 22.543], [5.27, 7.232, 17.367], [7.828, 0.151, 17.259], [6.947, 5.525, 22.973], [2.749, 1.998, 19.3], [2.022, 3.77, 21.153], [9.762, 9.023, 22.928], [6.565, 0.316, 18.916], [5.517, 5.412, 18.973], [1.709, 2.016, 22.968], [9.479, 8.39, 13.274], [5.8, 7.275, 22.54], [5.236, 3.184, 14.538], [10.302, 7.564, 17.934], [1.54, 7.133, 18.979], [4.146, 5.511, 17.265], [5.506, 9.108, 19.044], [3.138, 2.019, 21.436], [6.95, 2.026, 22.978], [7.271, 0.276, 21.162], [1.34, 3.899, 18.973], [6.947, 9.026, 22.974], [3.138, 5.522, 21.436], [3.912, 2.084, 17.493], [2.019, 7.27, 21.149], [8.389, 9.026, 21.454], [8.068, 9.039, 19.33], [0.265, 2.197, 18.651], [5.381, 3.628, 17.148], [4.546, 0.273, 20.955], [9.767, 2.017, 22.924], [9.798, 0.263, 20.969], [6.416, 7.26, 19.081], [6.826, 3.934, 15.465], [1.188, 1.138, 13.264], [2.317, 9.046, 19.314], [4.044, 9.001, 17.292], [9.56, 1.322, 13.986], [6.576, 0.182, 15.491], [0.421, 9.985, 14.937], [2.585, 6.986, 14.612], [0.3, 4.497, 17.098], [9.032, 8.477, 15.835], [6.844, 7.129, 15.769], [3.557, 1.832, 12.82], [9.554, 2.684, 12.369], [8.054, 3.733, 17.429], [9.068, 8.949, 17.687], [5.484, 2.019, 19.075], [2.603, 0.308, 17.315], [2.908, 2.233, 15.646], [9.339, 5.7, 13.616], [7.816, 10.206, 13.989], [2.467, 0.28, 14.844], [0.551, 4.472, 14.099], [6.186, 8.962, 15.803]]}, "structure_after_r2SCAN": {"cell_angstrom": [10.5, 10.5, 28.0], "elements": "Si O O O O O Si O O O O O Si Si O Si O O O Si O O O Si O Si Si Si O O Si Si O Si Si Si O O O Si Si O Si O O Si O O O O O Si O Si O O O O Si O Si O Si O O O O O O O O O O O O O O O Hf Hf O O O O O Hf Hf Hf Hf O O O O O O O Hf O Hf Hf O Hf O Hf Hf O O O O O Hf O O O O O O Hf O O O Hf O O Hf Hf O Hf O O Hf O Hf Hf O Hf O O O O O O Hf Hf O O Sm Sm Ti O Ti O O Ti O O O Ti O O O Sm O Sm O O", "tags": "1101111100111111100001001000011101100010000010000010101010100010111001111112221212212121112122112122222122211121121221121211111222122122111222111111111111111111111111", "positions_angstrom": [[10.449, 3.031, 11.027], [2.9, 5.396, 15.519], [5.498, 1.942, 7.591], [7.302, 8.986, 11.68], [5.22, 0.586, 17.053], [3.28, 8.72, 9.445], [2.694, 7.156, 9.139], [0.633, 7.269, 14.652], [8.62, 5.064, 6.491], [3.021, 6.167, 7.797], [6.067, 2.418, 12.261], [7.305, 4.405, 13.499], [3.567, 10.134, 10.238], [7.813, 8.779, 13.194], [5.38, 7.276, 11.385], [8.646, 5.243, 10.424], [5.028, 4.814, 11.93], [2.45, 4.68, 5.588], [6.457, 4.384, 7.82], [3.416, 8.642, 6.052], [3.221, 0.674, 7.231], [8.297, 5.892, 8.99], [1.993, 8.897, 6.848], [6.089, 3.212, 6.769], [7.172, 7.488, 13.953], [8.752, 9.887, 7.113], [2.376, 6.126, 6.283], [6.188, 8.374, 7.603], [5.011, 3.895, 5.765], [3.903, 1.11, 9.563], [4.216, 6.2, 11.666], [2.141, 1.554, 11.979], [9.232, 0.253, 5.814], [6.464, 4.016, 12.119], [10.192, 8.608, 14.73], [0.744, 7.982, 7.375], [3.233, 3.182, 7.584], [9.786, 8.64, 7.286], [1.114, 7.516, 8.907], [7.53, 5.58, 7.607], [8.826, 3.444, 6.392], [0.48, 1.343, 7.431], [0.002, 1.269, 5.872], [3.533, 9.895, 5.022], [3.202, 6.24, 10.374], [3.462, 3.5, 5.984], [7.404, 2.807, 5.921], [4.726, 8.61, 6.985], [8.807, 0.345, 8.433], [3.287, 2.171, 5.078], [8.837, 6.292, 11.595], [3.953, 1.818, 8.133], [1.585, 2.864, 11.228], [2.821, 0.724, 5.625], [3.275, 6.604, 12.936], [9.991, 2.781, 5.465], [4.899, 9.836, 11.115], [9.069, 2.975, 7.934], [5.974, 8.652, 10.813], [6.768, 6.92, 7.185], [9.789, 1.638, 8.492], [0.836, 6.633, 6.444], [5.004, 2.048, 13.44], [7.237, 9.408, 6.939], [2.338, 0.118, 11.195], [10.188, 1.777, 10.021], [10.055, 4.401, 10.281], [3.229, 7.18, 5.371], [1.272, 0.677, 5.111], [7.399, 4.236, 10.827], [5.135, 0.641, 14.288], [6.224, 8.552, 9.218], [10.354, 2.213, 15.861], [7.923, 5.515, 19.387], [7.952, 1.913, 19.306], [9.647, 5.511, 22.965], [1.59, 5.517, 23.004], [7.158, 3.768, 21.196], [9.065, 1.842, 17.387], [0.442, 0.261, 22.585], [10.176, 10.348, 17.924], [9.684, 3.76, 21.007], [1.591, 9.01, 23.004], [2.7, 5.515, 19.421], [4.391, 5.523, 22.946], [1.325, 0.425, 18.957], [3.022, 9.015, 21.469], [6.54, 3.701, 18.966], [1.42, 3.73, 15.655], [7.611, 1.965, 15.518], [4.393, 2.022, 22.947], [2.626, 7.073, 17.462], [9.684, 7.262, 21.008], [4.433, 7.267, 20.987], [5.642, 5.711, 15.634], [2.71, 3.854, 17.576], [8.275, 5.518, 21.492], [0.138, 5.518, 19.324], [8.274, 2.018, 21.492], [0.442, 7.263, 22.586], [7.16, 7.27, 21.196], [5.683, 0.271, 22.579], [4.392, 9.02, 22.943], [9.161, 5.674, 17.75], [0.443, 3.762, 22.586], [1.904, 0.263, 21.186], [4.432, 3.766, 20.991], [3.154, 8.501, 15.1], [8.255, 5.637, 15.737], [7.685, 7.284, 17.551], [5.684, 3.769, 22.579], [5.215, 7.191, 17.422], [7.756, 0.134, 17.27], [6.832, 5.52, 23.009], [2.653, 2.007, 19.35], [1.906, 3.766, 21.189], [9.647, 9.019, 22.964], [6.493, 0.316, 18.94], [5.43, 5.388, 19.034], [1.593, 2.012, 23.004], [9.434, 8.502, 13.263], [5.684, 7.27, 22.576], [5.169, 3.213, 14.52], [10.223, 7.568, 17.969], [1.438, 7.125, 19.021], [4.089, 5.503, 17.286], [5.456, 9.102, 19.088], [3.023, 2.015, 21.472], [6.834, 2.022, 23.014], [7.156, 0.272, 21.197], [1.26, 3.911, 19.008], [6.831, 9.022, 23.01], [3.022, 5.518, 21.472], [3.832, 2.088, 17.541], [1.903, 7.265, 21.184], [8.274, 9.021, 21.49], [8.007, 9.038, 19.361], [0.182, 2.212, 18.659], [5.326, 3.629, 17.163], [4.431, 0.268, 20.99], [9.651, 2.012, 22.96], [9.682, 0.259, 21.005], [6.355, 7.241, 19.104], [6.75, 3.941, 15.476], [1.148, 1.176, 13.185], [2.208, 9.047, 19.341], [3.948, 8.989, 17.301], [9.486, 1.352, 13.937], [6.51, 0.191, 15.525], [0.418, 9.999, 14.924], [2.508, 6.904, 14.558], [0.265, 4.544, 17.118], [9.004, 8.498, 15.838], [6.795, 7.133, 15.769], [3.529, 1.846, 12.783], [9.579, 2.88, 12.365], [8.006, 3.734, 17.467], [8.99, 8.951, 17.698], [5.398, 2.019, 19.123], [2.513, 0.362, 17.354], [2.871, 2.249, 15.668], [9.357, 5.671, 13.599], [7.688, 10.209, 14.012], [2.539, 0.276, 14.718], [0.673, 4.484, 14.087], [6.109, 8.954, 15.841]]}, "notes_on_the_results": {"known_limit": "Where our DFT code holds a lanthanide's 4f shell in the core, it uses pslibrary's PAW files with an added f projector. That projector was set by agreement with VASP, so a repeat in VASP isn't wholly independent. "}, "run_times": ["melt and quench of 2 cells with the learned potential PET-MAD, 64 runs (166 atoms): 2,433 to 7,972 s each on 4 vCPUs (AMD EPYC, Intel Xeon).", "r²SCAN relaxation in our DFT code, 128 runs (166 atoms): 126 to 1,040 s each on 16 vCPUs (AMD EPYC, Intel Xeon).", "HSE06 single point in our DFT code, 4 runs (166 atoms): 474 to 921 s each on 16 vCPUs (AMD EPYC)."]}